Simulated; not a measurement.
{"formula": "KSrCdBr5", "space_group": "C2/c", "property": "spin–orbit splittings at the band edges", "method": {"name": "r²SCAN with spin–orbit coupling", "program": "dft", "known_error": "In our tests on 11 semiconductors with no atom heavier than tellurium, r²SCAN's split-off energies were typically 5% under the measured ones (in Carrier and Wei, arXiv:cond-mat/0403409), while its gaps are usually too narrow, and its spin splittings have had only one test against measurement (Sakano et al., arXiv:1205.3005)."}, "notes": ["The bands, and so the gap, were made self-consistent with spin–orbit coupling, with no atom moved.", "The crystal has an inversion, which with time reversal keeps every level twofold, so no band's spins are split.", "The remaining notes are on the crystal's structure and ground state.", "The gap of a halide in r²SCAN+rVV10 is typically 25 to 35% too narrow, by our tests."], "values": {"r²SCAN_gap_without_the_coupling_eV": 3.92, "r²SCAN_gap_with_the_coupling_eV": 3.82, "valence_top_at": "Γ", "conduction_bottom_at": "Γ", "valence_spin_splitting_meV": 0, "valence_spin_splitting_coefficient_α_eV_Å": 0, "conduction_spin_splitting_meV": 0, "conduction_spin_splitting_coefficient_α_eV_Å": 0}, "structure": {"cell": {"a": 9.532, "b": 12.845, "c": 10.424, "beta": 112.5}, "sites": [["K", "4e", 0, 0.3546, 0.25], ["Sr", "4a", 0, 0, 0], ["Cd", "4e", 0, 0.6803, 0.25], ["Br", "4e", 0, 0.1048, 0.25], ["Br", "8f", 0.1399, 0.2082, 0.6283], ["Br", "8f", 0.1709, 0.4398, 0.9534]], "relaxed_in": "r²SCAN+rVV10", "starting_structure": "a calculated one from the Alexandria database"}, "ground_state": {"method": "r²SCAN+rVV10", "program": "dft", "energy_above_hull_meV_per_atom": 81, "magnetic_order": "none"}, "notes_on_the_results": {"notes": ["Without the coupling, neither edge is a threefold level that lies clear of the other bands, so no split-off energy is given."]}, "run_times": {"this_property": ["r²SCAN single point (16 atoms, 18 k-points): 20 s on 4 vCPUs (Intel Xeon).", "r²SCAN single point (16 atoms, 84 k-points): 23 s on 16 vCPUs (Intel Xeon).", "r²SCAN single point with band energies (16 atoms, 18 k-points, bands at 54 k-points): 16 s on 16 vCPUs (Intel Xeon).", "r²SCAN single point with band energies (16 atoms, 18 k-points, bands at 5 k-points): 22 s on 4 vCPUs (Intel Xeon).", "r²SCAN+SOC single point with band energies (16 atoms, 18 k-points, with a search for the band edges over many further k-points): 20 s on 16 vCPUs (Intel Xeon).", "Together these used 19 vCPU-minutes."]}}